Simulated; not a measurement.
{"formula": "Ba4Se3Br", "space_group": "I4/mmm", "property": "plasma frequency and Fermi velocity", "method": {"name": "r²SCAN+rVV10", "program": "The DFT code and BoltzTraP2 26.3.1", "known_error": "In our tests on 28 metals, its plasma frequencies missed the measured ones by 13% in the median and were mostly too high, most of all in the magnets Fe and FeSn, at 1.7 and 2.6 times the measured."}, "notes": ["BoltzTraP2 interpolated the bands from 84 irreducible k-points. The sums over the Fermi surface are at 300 K, without spin–orbit coupling. The plasma frequency is Drude's, unscreened. All electrons are taken to have one mean free path λ, which isn't calculated. Correlations that make electrons heavier are left out."], "structure": {"cell": {"a": 6.577, "c": 13.164}, "sites": [["Ba", "4c", 0, 0.5, 0], ["Ba", "4e", 0, 0, 0.2427], ["Se", "2a", 0, 0, 0], ["Se", "4d", 0, 0.5, 0.25], ["Br", "2b", 0, 0, 0.5]], "relaxed_in": "r²SCAN+rVV10", "starting_structure": "a calculated one from the Alexandria database"}, "values": {"plasma_frequency_eV": 2.85, "rms_fermi_velocity_1e5_m_per_s": 6.3, "resistivity_times_mean_free_path_1e-16_ohm_m2": 38.4, "lowest_plasma_frequency_eV": 2.58, "highest_plasma_frequency_eV": 2.98, "resistivity_times_mean_free_path_along_best_axis_1e-16_ohm_m2": 35.0, "resistivity_times_mean_free_path_along_worst_axis_1e-16_ohm_m2": 47.8}, "ground_state": {"method": "r²SCAN+rVV10", "program": "dft", "energy_above_hull_meV_per_atom": 6, "magnetic_order": "none"}, "notes_on_the_results": {"notes": ["The plasma frequency is 2.98 eV in the ab plane and 2.58 along c, with a root mean square of 2.85. On their own k-mesh, these sums have 0.28 states per eV and atom at the Fermi level.", "The resistivity times λ is 35.0 × 10⁻¹⁶ Ω m² in the ab plane and 47.8 along c, with a harmonic mean of 38.4."]}, "run_times": {"this_property": ["r²SCAN+rVV10 single point with band energies (8 atoms, 147 k-points, bands at 30 k-points): 17 s on 4 vCPUs (Intel Xeon).", "r²SCAN+rVV10 single point with band energies, 2 runs (8 atoms, 147 k-points): 4 s (bands at 84 k-points) and 27 s (bands at 320 k-points) on 16 vCPUs.", "BoltzTraP2, band interpolation and Boltzmann transport, 2 runs (8 atoms, 4 bands): 4 s (30 irreducible k-points) and 6 s (84 irreducible k-points) on 4 vCPUs (AMD EPYC).", "Together these used 10 vCPU-minutes."]}}